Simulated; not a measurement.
{"material": "amorphous SiO₂/largely crystalline HfO₂ with an oxide layer of 75% Pa and 25% V", "family": "dipole layers between amorphous silica and largely crystalline hafnia", "design": {"dopant": "V", "codopant": "Pa", "share": 75}, "added_cations_1e14_per_cm2": {"Pa": 5.44, "V": 1.81}, "method": "Learned potentials made this structure. NEP89 quenched the two films, and PET-MAD relaxed them, and then, with every mass set to 25 u, melted the middle of the stack at 5000 K, held it at 3200 K for 4.5 ps, cooled it to 1400 K in 9 ps and then to 100 K, and relaxed it. r²SCAN at 500 eV (PAW, Γ point, dipole correction) then relaxed it for up to 12 steps, towards 0.12 eV/Å. Atoms tagged 0 stayed where the potentials put them, and those tagged 2 moved as one body. The undoped stacks' and crystalline oxides' values were calculated beforehand in the DFT code, with the same PAW files. A threshold shift is the vacuum step of a blank, which is the same stack with a layer of HfO₂, less this stack's.", "check_against_measurements": "This method missed its check: for six elements, differences between mean shifts were 0.32 V off, where 0.25 was allowed and predicting no change gives 0.44. That supports a large change's direction, and not its size. The other quantities are unchecked. No measured shift was compared for Pa. No measured shift was compared for V.", "limits": "There is no silicon channel, gate metal or fixed charge, and the layer was put at the interface by hand. The potentials have no explicit long-range electrostatics. PET-MAD's energies favour large dipoles more than r²SCAN's do, so it probably exaggerates differences between layers. The slab's free faces can set its gap. The melt's height is fixed by an assumed volume for each oxide, which the added thickness mostly repeats.", "note": "This is one small glass. Its step scatters from glass to glass by 0.6 to 1.2 V, depending on the layer, so only the mean of many is a prediction. A state's shares are as the DFT code divides it among the atoms, and another division would give other shares.", "zero_of_the_shifts": "The blank only adds HfO₂ to HfO₂, which should shift nothing, yet its vacuum step lies 0.26 ± 0.05 V from that of the stack with no layer, for an unknown cause. So the zero of these shifts is unsure by about that much, and those from the blank were mostly more negative than the measured ones.", "threshold_shift_of_all_cells_V": {"mean": -0.267, "standard_error": 0.06, "cells": 127, "mean_from_the_stack_with_no_layer": -0.001}, "r2SCAN": {"vacuum_step_hafnia_less_silica_eV": -1.561, "slab_gap_eV": 2.596, "highest_filled_state_shares": {"O": 0.94, "Si": 0.0, "Hf": 0.05, "Pa": 0.01, "V": 0.0}, "lowest_empty_state_shares": {"O": 0.24, "Si": 0.01, "Hf": 0.01, "Pa": 0.12, "V": 0.63}, "threshold_shift_V": 0.535, "largest_force_left_eV_per_angstrom": 0.707, "dopants": {"Pa": {"effective_coordination_number": 5.73, "oxygen_bond_angstrom": 2.203, "share_of_its_oxygens_on_Si": 0.21, "share_of_its_oxygens_on_Hf": 0.55}, "V": {"effective_coordination_number": 4.08, "oxygen_bond_angstrom": 1.725, "share_of_its_oxygens_on_Si": 0.33, "share_of_its_oxygens_on_Hf": 0.33}}, "Si_O_Si_bridges": 43, "oxygens_on_one_Si": 10, "O_O_bonds": 0}, "structure_from_the_learned_potentials": {"cell_angstrom": [10.5, 10.5, 30.0], "elements": "O Si O Si O O O O O O Si O Si O O O O Si O Si O O O Si O O Si O O O O Si Si Si O O Si O Si O O O O O O O Si Si Si O Si O Si Si O Si O O O O Si O Si Si O O O O O O Si O O Hf O O O O O O O Hf O O Hf O O Hf Hf Hf Hf O O O O O Hf O O O O O Hf O Hf Hf Hf O Hf O Hf Hf O O O Hf O Hf Hf O O O O Hf O O O O O O Hf O O Hf O O Hf O O Hf Hf O O O O Pa O O V O Pa Pa Pa O O O O O Pa O O O O V O O O O Pa O O O", "tags": "1000110001011011010110111001100111110001110011100010011110000100000001001121121222111222111222112121122121211221121121122122122221122211211222111111111111111111111111111111", "positions_angstrom": [[1.082, 3.264, 10.378], [8.499, 0.38, 6.56], [6.005, 5.307, 8.152], [9.253, 5.872, 7.095], [6.901, 3.376, 9.959], [8.061, 5.557, 10.388], [2.183, 1.842, 8.34], [8.112, 10.235, 8.003], [0.698, 2.908, 6.42], [6.101, 8.898, 9.172], [9.8, 2.844, 7.267], [6.865, 4.117, 12.389], [1.009, 1.922, 9.462], [5.594, 0.103, 7.533], [3.779, 1.85, 17.088], [5.628, 1.725, 12.234], [1.512, 9.627, 8.009], [6.206, 8.276, 10.649], [10.091, 1.973, 8.604], [8.848, 6.908, 10.003], [4.424, 4.716, 9.819], [7.318, 10.379, 5.548], [6.848, 0.626, 10.195], [3.945, 6.261, 10.379], [5.767, 9.405, 11.747], [7.854, 5.862, 6.262], [1.434, 7.113, 6.245], [7.821, 8.82, 14.774], [5.36, 6.928, 10.844], [1.994, 0.681, 5.98], [9.397, 4.352, 7.633], [0.782, 0.548, 12.096], [5.991, 3.01, 13.183], [0.288, 3.442, 11.802], [7.986, 9.349, 17.509], [2.931, 8.968, 15.364], [5.011, 2.874, 6.345], [5.503, 6.865, 6.044], [4.252, 7.87, 6.052], [7.83, 8.008, 10.777], [3.13, 7.633, 9.761], [1.168, 0.682, 10.508], [9.069, 6.907, 8.358], [4.816, 9.271, 5.336], [10.15, 7.136, 10.878], [2.989, 5.859, 11.6], [7.796, 4.154, 11.081], [2.5, 8.381, 8.401], [2.096, 2.129, 6.736], [8.59, 2.023, 6.537], [1.926, 5.929, 12.808], [5.71, 4.23, 5.764], [5.738, 3.947, 9.028], [7.436, 10.424, 14.768], [9.21, 3.498, 11.447], [6.451, 0.389, 11.811], [0.862, 4.698, 12.617], [1.685, 7.072, 7.865], [0.053, 6.23, 6.127], [9.991, 10.393, 6.254], [1.025, 9.971, 6.479], [4.54, 3.638, 13.558], [6.66, 10.376, 8.715], [6.28, 5.552, 6.551], [3.852, 8.416, 7.519], [5.303, 1.534, 5.463], [3.381, 3.003, 6.311], [5.571, 2.79, 7.889], [1.128, 8.597, 5.65], [0.456, 2.048, 12.625], [5.718, 0.02, 5.91], [2.946, 6.941, 5.56], [9.561, 3.852, 15.397], [7.563, 9.031, 19.46], [6.341, 9.188, 22.844], [6.269, 0.156, 19.146], [0.954, 5.299, 21.02], [6.338, 3.941, 22.845], [6.3, 2.298, 17.632], [8.091, 3.615, 24.656], [8.091, 8.866, 24.657], [4.589, 5.055, 23.139], [3.306, 6.137, 18.488], [6.738, 2.732, 14.588], [2.91, 9.374, 19.936], [9.84, 9.189, 22.84], [1.097, 1.173, 24.604], [8.089, 10.304, 23.13], [10.012, 0.825, 20.345], [2.923, 1.912, 20.653], [3.191, 7.682, 17.091], [9.843, 1.214, 22.649], [4.591, 1.173, 24.603], [2.837, 3.942, 22.846], [6.3, 4.758, 18.996], [8.182, 5.048, 20.994], [4.591, 10.303, 23.131], [4.184, 0.107, 21.008], [1.088, 3.613, 24.664], [9.36, 7.301, 16.725], [1.365, 3.725, 16.945], [6.34, 6.465, 22.654], [2.839, 7.719, 24.235], [8.42, 2.384, 20.262], [2.839, 2.466, 24.231], [2.914, 6.295, 20.473], [9.84, 2.468, 24.232], [1.205, 10.457, 21.043], [10.103, 7.175, 20.62], [1.085, 8.866, 24.658], [1.09, 5.053, 23.138], [5.182, 0.441, 17.349], [4.447, 4.623, 16.252], [2.842, 1.219, 22.643], [6.605, 7.395, 18.785], [9.749, 4.053, 20.023], [4.586, 3.613, 24.659], [6.51, 6.184, 20.429], [1.786, 1.912, 17.582], [9.843, 3.938, 22.844], [8.083, 1.176, 24.601], [1.51, 7.856, 20.486], [1.096, 6.425, 24.607], [1.089, 10.305, 23.13], [8.049, 7.628, 20.862], [2.844, 6.469, 22.651], [2.838, 9.193, 22.849], [9.839, 6.465, 22.654], [8.092, 6.425, 24.609], [4.027, 9.372, 18.072], [6.621, 1.552, 20.537], [6.338, 1.215, 22.645], [4.591, 8.862, 24.657], [6.341, 7.717, 24.236], [9.359, 3.682, 18.076], [10.02, 5.959, 19.062], [9.84, 7.721, 24.233], [2.562, 0.8, 19.109], [4.884, 2.549, 20.28], [6.338, 2.468, 24.229], [8.092, 5.055, 23.136], [4.59, 6.422, 24.613], [2.753, 3.358, 19.149], [10.432, 0.87, 18.301], [5.642, 6.051, 14.276], [10.122, 9.351, 17.26], [2.812, 5.652, 14.167], [7.445, 0.265, 13.127], [4.398, 5.052, 14.581], [1.194, 7.322, 13.055], [7.118, 7.21, 16.262], [0.03, 5.322, 16.782], [8.005, 2.968, 16.309], [4.633, 5.278, 21.009], [1.956, 0.012, 13.132], [8.522, 0.827, 15.604], [8.991, 6.503, 13.915], [1.448, 0.685, 15.977], [4.627, 3.888, 18.291], [5.095, 7.48, 16.406], [0.245, 9.106, 14.961], [8.071, 10.488, 20.997], [1.547, 6.607, 16.403], [1.722, 9.947, 14.789], [6.008, 0.044, 15.602], [7.493, 5.22, 16.494], [10.118, 9.941, 12.203], [4.126, 7.875, 20.467], [9.613, 7.99, 12.932], [0.619, 2.539, 20.444], [9.685, 9.039, 19.494], [1.523, 8.82, 17.945]]}, "structure_after_r2SCAN": {"cell_angstrom": [10.5, 10.5, 30.0], "elements": "O Si O Si O O O O O O Si O Si O O O O Si O Si O O O Si O O Si O O O O Si Si Si O O Si O Si O O O O O O O Si Si Si O Si O Si Si O Si O O O O Si O Si Si O O O O O O Si O O Hf O O O O O O O Hf O O Hf O O Hf Hf Hf Hf O O O O O Hf O O O O O Hf O Hf Hf Hf O Hf O Hf Hf O O O Hf O Hf Hf O O O O Hf O O O O O O Hf O O Hf O O Hf O O Hf Hf O O O O Pa O O V O Pa Pa Pa O O O O O Pa O O O O V O O O O Pa O O O", "tags": "1000110001011011010110111001100111110001110011100010011110000100000001001121121222111222111222112121122121211221121121122122122221122211211222111111111111111111111111111111", "positions_angstrom": [[1.212, 3.194, 10.416], [8.499, 0.38, 6.56], [6.005, 5.307, 8.152], [9.253, 5.872, 7.095], [6.957, 3.352, 9.886], [7.939, 5.557, 10.395], [2.183, 1.842, 8.34], [8.112, 10.235, 8.003], [0.698, 2.908, 6.42], [6.154, 8.867, 9.142], [9.8, 2.844, 7.267], [7.015, 3.818, 12.356], [1.007, 1.911, 9.439], [5.594, 0.103, 7.533], [3.693, 1.877, 16.617], [5.375, 1.67, 12.129], [1.512, 9.627, 8.009], [6.198, 8.253, 10.62], [10.091, 1.973, 8.604], [8.789, 6.857, 9.976], [4.432, 4.69, 9.803], [7.318, 10.379, 5.548], [6.76, 0.665, 10.144], [3.953, 6.24, 10.334], [5.652, 9.389, 11.662], [7.854, 5.862, 6.262], [1.434, 7.113, 6.245], [7.816, 8.679, 14.331], [5.364, 6.899, 10.818], [1.994, 0.681, 5.98], [9.397, 4.352, 7.633], [0.659, 0.435, 11.931], [5.867, 2.926, 13.056], [0.396, 3.38, 11.823], [7.763, 9.073, 16.983], [3.004, 8.773, 14.83], [5.011, 2.874, 6.345], [5.503, 6.865, 6.044], [4.252, 7.87, 6.052], [7.826, 7.984, 10.793], [3.142, 7.625, 9.75], [1.028, 0.586, 10.366], [9.069, 6.907, 8.358], [4.816, 9.271, 5.336], [10.112, 6.983, 10.845], [2.974, 5.794, 11.508], [7.864, 4.087, 11.026], [2.5, 8.381, 8.401], [2.096, 2.129, 6.736], [8.59, 2.023, 6.537], [2.06, 5.856, 12.811], [5.71, 4.23, 5.764], [5.738, 3.947, 9.028], [7.348, 10.262, 14.48], [9.374, 3.651, 11.346], [6.29, 0.391, 11.704], [1.071, 4.528, 12.757], [1.685, 7.072, 7.865], [0.053, 6.23, 6.127], [9.991, 10.393, 6.254], [1.025, 9.971, 6.479], [4.606, 3.915, 13.334], [6.66, 10.376, 8.715], [6.28, 5.552, 6.551], [3.852, 8.416, 7.519], [5.303, 1.534, 5.463], [3.381, 3.003, 6.311], [5.571, 2.79, 7.889], [1.128, 8.597, 5.65], [0.37, 1.913, 12.543], [5.718, 0.02, 5.91], [2.946, 6.941, 5.56], [9.264, 3.439, 14.92], [7.352, 8.773, 18.894], [6.137, 8.896, 22.187], [5.936, -0.274, 18.651], [0.743, 5.004, 20.381], [6.135, 3.649, 22.188], [6.198, 1.9, 17.56], [7.888, 3.323, 23.999], [7.887, 8.574, 24.0], [4.385, 4.763, 22.482], [3.182, 5.759, 17.848], [6.459, 2.469, 14.487], [2.651, 9.098, 19.247], [9.636, 8.897, 22.183], [0.894, 0.88, 23.947], [7.886, 10.012, 22.474], [9.802, 0.56, 19.76], [2.672, 1.574, 20.042], [3.039, 7.343, 16.45], [9.639, 0.922, 21.992], [4.388, 0.88, 23.946], [2.633, 3.65, 22.189], [6.223, 4.406, 18.442], [8.027, 4.783, 20.372], [4.387, 10.01, 22.474], [3.914, -0.207, 20.368], [0.884, 3.32, 24.007], [9.275, 7.249, 16.391], [1.268, 3.64, 16.198], [6.136, 6.173, 21.997], [2.636, 7.426, 23.578], [8.292, 2.124, 19.624], [2.636, 2.174, 23.574], [2.686, 6.027, 19.827], [9.636, 2.176, 23.575], [1.058, 10.22, 20.377], [9.89, 6.881, 19.975], [0.882, 8.574, 24.001], [0.886, 4.761, 22.481], [4.891, 0.229, 16.905], [4.98, 4.394, 15.873], [2.639, 0.927, 21.986], [6.45, 7.089, 18.14], [9.636, 3.783, 19.456], [4.382, 3.321, 24.002], [6.354, 5.88, 19.795], [1.592, 1.894, 17.041], [9.639, 3.646, 22.188], [7.879, 0.884, 23.944], [1.275, 7.565, 19.881], [0.892, 6.133, 23.95], [0.885, 10.013, 22.473], [7.847, 7.346, 20.249], [2.641, 6.176, 21.994], [2.635, 8.901, 22.192], [9.636, 6.172, 21.997], [7.888, 6.132, 23.952], [3.885, 9.033, 17.391], [6.42, 1.339, 19.743], [6.134, 0.923, 21.988], [4.387, 8.57, 24.0], [6.137, 7.424, 23.579], [9.41, 3.312, 17.509], [9.814, 5.662, 18.435], [9.636, 7.429, 23.576], [2.487, 0.544, 18.39], [4.622, 2.288, 19.757], [6.134, 2.175, 23.572], [7.888, 4.762, 22.479], [4.386, 6.13, 23.956], [2.469, 3.138, 18.602], [10.327, 0.656, 17.731], [6.275, 5.922, 13.95], [9.989, 9.2, 16.752], [3.122, 5.884, 14.078], [7.365, 0.315, 12.924], [4.778, 5.298, 14.439], [1.198, 7.194, 12.951], [7.096, 7.017, 15.874], [-0.24, 5.132, 16.015], [7.825, 2.725, 16.085], [4.433, 5.001, 20.304], [1.985, -0.122, 12.756], [8.417, 0.609, 15.386], [9.234, 6.288, 14.034], [1.587, 0.546, 15.502], [4.409, 3.687, 17.888], [4.884, 6.909, 15.768], [0.25, 9.004, 14.618], [7.847, 10.267, 20.343], [1.284, 6.432, 15.872], [1.784, 9.78, 14.378], [5.891, -0.218, 15.261], [7.798, 5.117, 16.215], [10.029, 9.808, 12.124], [3.865, 7.591, 19.759], [9.646, 7.81, 12.831], [0.474, 2.239, 19.878], [9.495, 8.854, 18.94], [1.402, 8.575, 17.428]]}, "run_times": ["melt and quench of 2 cells with the learned potential PET-MAD, 64 runs (172 atoms): 1,989 to 6,439 s each on 4 vCPUs (AMD EPYC, Intel Xeon).", "r²SCAN relaxation, 128 runs (172 atoms): 423 to 2,079 s each on 16 vCPUs (AMD EPYC, Intel Xeon).", "HSE06 single point, 4 runs (172 atoms): 623 to 1,666 s each on 16 vCPUs (AMD EPYC, Intel Xeon)."]}